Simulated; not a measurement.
{"formula": "NaPu2Cl8", "space_group": "C2/m", "property": "relaxed structure and formation energy", "method": {"name": "r²SCAN+rVV10", "program": "dft", "known_error": "On compounds of Pa to Cm in our tests, with or without rVV10, it missed over 50 measured formation enthalpies by 0.07 to 0.08 eV per atom and 147 volumes by 2.2% on average."}, "notes": ["A learned potential took the relaxation's first steps, and DFT finished it. No distortion of lower symmetry was looked for, except any that an order of spins or orbitals brings, so the crystal may be unstable against one.", "The values with spin–orbit coupling rest on a further run, with no atom moved and the spins started along c. All the others leave it out. With Pa to Cm we haven't tested the coupling's effect on the formation energy against measurement, and it can differ much between functionals and between programs.", "The hull is built from a list of measured and predicted phases of these elements, in the same method. Most of those were relaxed by a learned potential and then loosely by DFT, which in a few left the potential's cell as it was.", "In our tests the cohesive energies of Th to Cm missed by up to 1 eV per atom.", "The density takes Pu's mass number as 244.", "The states at the Fermi level are averaged over about 0.1 eV.", "A label such as Cl1 counts that element's sites, in the structure's order.", "The formation energy is relative to bcc Na, distorted δ-Pu (not its usual form, antiferromagnetic in r²SCAN+rVV10, unlike the real metal) and Cl₂ molecules.", "Our list of phases has no other structure of this formula, so none was compared.", "A partly filled 5f shell has several states in r²SCAN, and a calculation can end in one that is up to 0.1 eV per atom above the lowest, with another gap and another ranking of the magnetic orders.", "The moments on plutonium are the spins alone, without the orbital moment, which opposes the spin and is usually as large or larger. The real moments on plutonium, and their order, may be quite different, or they may vanish.", "Plutonium has no stable isotope, so this crystal is radioactive.", "r²SCAN+rVV10 can give a metal moments that are too large, or that the real one lacks, and can choose the wrong order."], "structure": {"cell": {"a": 11.141, "b": 8.478, "c": 6.726, "beta": 102.21}, "sites": [["Na", "2a", 0, 0, 0], ["Pu", "4i", 0.3145, 0, 0.549], ["Cl", "4i", 0.1935, 0, 0.8322], ["Cl", "4i", 0.4402, 0, 0.2489], ["Cl", "8j", 0.1347, 0.1906, 0.3237]], "relaxed_in": "r²SCAN+rVV10", "before_relaxation": {"source": "a calculated one from the Alexandria database", "space_group": "C2/m", "cell": {"a": 10.93, "b": 8.52, "c": 7.249, "beta": 102.11}, "sites": [["Na", "2a", 0, 0, 0], ["Pu", "4i", 0.3127, 0, 0.5525], ["Cl", "4i", 0.1996, 0, 0.8289], ["Cl", "4i", 0.436, 0, 0.2689], ["Cl", "8j", 0.1372, 0.191, 0.327]]}}, "values": {"formation_energy_eV_per_atom": -2.252, "energy_above_hull_meV_per_atom": 31, "cohesive_energy_eV_per_atom": 3.98, "band_gap_eV": 0.0, "states_at_fermi_level_per_eV_per_atom": 0.95, "unenhanced_sommerfeld_coefficient_mJ_per_K2_per_mol_of_atoms": 2.25, "density_g_per_cm3": 4.25, "volume_Å3_per_atom": 28.22, "magnetic_order": "antiferromagnetic", "kind_of_order_is_decided_in_this_method": true, "net_moment_μB_per_formula_unit": 0.0, "formation_energy_with_spin_orbit_eV_per_atom": -2.247, "band_gap_with_spin_orbit_eV": 0.0, "states_at_fermi_level_with_spin_orbit_per_eV_per_atom": 1.01, "dimensions_of_bonding": 3, "is_polar": false, "nearest_neighbours_Å": {"Pu–Cl": 2.56, "Na–Cl": 2.64}, "neighbours": {"Na": "6 Cl (2 at 2.64 and 4 at 2.87 Å) [NaCl₆ octahedron, angles 69 to 111°]", "Pu": "7 Cl at 2.56 to 2.78 Å [distorted PuCl₇ pentagonal bipyramid]", "Cl1": "1 Pu at 2.56 Å and 1 Na at 2.64 Å", "Cl2": "2 Pu at 2.69 and 2.78 Å (104° apart)", "Cl3": "2 Pu at 2.76 and 2.78 Å and 1 Na at 2.87 Å"}, "lowest_mixture_of_other_formulas": [{"formula": "PuCl4", "space_group": "C2/c", "share_of_atoms": 0.455, "formation_energy_eV_per_atom": -2.151, "structure_is_by_analogy": true}, {"formula": "PuCl3", "space_group": "P6_3/m", "share_of_atoms": 0.364, "formation_energy_eV_per_atom": -2.514, "structure_is_from": "the Materials Project"}, {"formula": "NaCl", "space_group": "Fm-3m", "share_of_atoms": 0.182, "formation_energy_eV_per_atom": -2.147, "structure_is_from": "the Materials Project"}], "energy_above_that_mixture_meV_per_atom": 31}, "notes_on_the_results": {"notes": ["Through its 6 Cl, Na shares edges with 2 Pu, and corners with 6 Pu. Through its 7 Cl, Pu shares edges with 1 Na and 3 Pu, and corners with 3 Na.", "Any gap is under 0.05 eV. Its Fermi level lies less than 0.1 eV above a gap of about 0.9 eV, with 2 electrons between them for every 22 atoms, and less than 0.1 eV below a gap of about 0.3 eV, with 2 holes between them for every 22 atoms. r²SCAN puts the filled 5f levels of plutonium too high and the empty ones too low, which can close a gap. Such salts are usually insulators, so the real crystal may well have a gap."]}, "run_times": {"relaxation_and_ground_state": ["The learned potential PET-OMat, first guess at the structure, which DFT may not use (11 atoms): 10 s on 4 vCPUs (AMD EPYC).", "r²SCAN+rVV10 single point (11 atoms, 30 k-points, spin-polarised): 71 s on 4 vCPUs (Intel Xeon).", "r²SCAN+rVV10 single point, 24 runs (spin-polarised): from 11 s (11 atoms, 96 k-points, light settings) to 2.9 min (22 atoms, 144 k-points) on 16 vCPUs, summing to 17 min.", "r²SCAN+rVV10 relaxation, 5 runs (spin-polarised): from 85 s (11 atoms, 144 k-points, 2 steps) to 5.8 min (22 atoms, 72 k-points, 7 steps) on 16 vCPUs, summing to 15 min.", "r²SCAN+rVV10 single point with band energies (22 atoms, 144 k-points, bands at 133 k-points, spin-polarised): 4.4 min on 16 vCPUs (Intel Xeon).", "r²SCAN+rVV10 single point with density of states (22 atoms, 36 k-points, 288-point k-mesh for the density of states, spin-polarised): 97 s on 16 vCPUs (Intel Xeon).", "r²SCAN+rVV10+SOC single point with density of states (22 atoms, 36 k-points, 288-point k-mesh for the density of states): 21 min on 16 vCPUs (Intel Xeon).", "Together these used 16 vCPU-hours."]}}